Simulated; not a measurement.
{"series": "Permittivity and gap: anatase TiO₂ with 2 Sc for Ti in 8 formula units, made neutral, in the lowest arrangement found, stress-free", "what_changes": "what makes it neutral", "about": "These values are gathered from the members' own records, and the series may have further members that aren't given here. A pair of members is compared in the methods that have both. The methods disagree on it if two put it in opposite orders, each by more than any stated margin, and it's otherwise too close to tell if one is within that margin. Signs are counted likewise. A percentage is null where the mean size is within the margin. Agreement between methods doesn't show that they're right.", "quantities": [{"quantity": "1000 over the mean static permittivity", "methods_and_checks": ["DFT in VASP at 0 K, in small ordered cells, from structures that the learned potential PET-MAD proposed. Each functional has its own relaxations. A ferroelectric cell's permittivity is that of one frozen domain. So a dopant or strain that makes it more polar can lower it here, and yet raise it at room temperature, by bringing the Curie point nearer. No such permittivity has a check against measurements. Of the checks against measurements that bear on such cells, r²SCAN+rVV10 passed 1 and missed 3, as the members' records say. It missed the check of changes with doping and alloying. A doped cell is one arrangement in one shape of cell, either of which can decide the sign of a change."], "members": [{"member": "1 Mo for Ti", "note": "As the cell repeats, its added Sc and Mo atoms form endless sheets of sites under 4 Å apart. By formal charges, its ions' shifts give a polarisation in µC/cm² of 2.4 in r²SCAN+rVV10, 2.6 in PBEsol and 2.5 in the LDA. Its own record lists a doubt.", "r²SCAN+rVV10": 15.2, "PBEsol": 9.7, "LDA": 21.3}, {"member": "1 O vacancy", "note": "The anatase cell is at the edge of what counts as that phase, since in r²SCAN+rVV10 and the LDA its bonds or its shape have changed by more than the search itself allowed. Its own record lists a doubt.", "r²SCAN+rVV10": 45.1, "PBEsol": 48.4, "LDA": 51.7}, {"member": "1 W for Ti", "note": "As the cell repeats, its added Sc and W atoms form endless sheets of sites under 4 Å apart. By formal charges, its ions' shifts give a polarisation in µC/cm² of 2.8 in r²SCAN+rVV10, 3.3 in PBEsol and 2.8 in the LDA. Its own record lists a doubt.", "r²SCAN+rVV10": 7.8, "PBEsol": 13.4, "LDA": 19.0}, {"member": "2 Cl for O", "note": "By formal charges, its ions' shifts give a polarisation in µC/cm² of 3.9 in r²SCAN+rVV10, 3.5 in PBEsol and 0 in the LDA. The anatase cell ends in a different form in each functional, so their values are for different structures, in which some distances differ by about 1.8 Å or more, even at one volume. Its own record lists a doubt.", "r²SCAN+rVV10": 36.4, "PBEsol": 40.6, "LDA": 23.4}, {"member": "2 F for O", "r²SCAN+rVV10": 30.6, "PBEsol": 29.4, "LDA": 33.3}, {"member": "2 Sb for Ti", "note": "As the cell repeats, its added Sc and Sb atoms form endless rows of sites under 4 Å apart.", "r²SCAN+rVV10": 52.6, "PBEsol": 50.2, "LDA": 54.5}, {"member": "2 Ta for Ti", "note": "As the cell repeats, its added Sc and Ta atoms form endless sheets of sites under 4 Å apart.", "r²SCAN+rVV10": 24.2, "PBEsol": 23.2, "LDA": 19.6}, {"member": "2 interstitial H", "r²SCAN+rVV10": 27.3, "PBEsol": 25.2, "LDA": 31.7}, {"member": "2 interstitial Li", "note": "As the cell repeats, its added Sc and Li atoms form endless rows of sites under 4 Å apart. Its own record lists a doubt.", "r²SCAN+rVV10": 14.6, "PBEsol": 20.0, "LDA": 16.6}], "agreement": {"margin": 0.6, "all methods": {"on_each_member's_sign": {"agree": 9, "disagree": 0}, "on_each_pair's_order": {"agree": 29, "disagree": 6, "too_close_to_tell": 1}}, "PBEsol against r²SCAN+rVV10": {"on_each_member's_sign": {"agree": 9, "disagree": 0}, "on_each_pair's_order": {"agree": 34, "disagree": 1, "too_close_to_tell": 1}, "mean_difference": 0.7, "mean_absolute_difference_as_percent_of_the_mean_size": 12.1, "mean_absolute_difference_in_changes_between_members_as_percent_of_their_mean_size": 26.6}, "LDA against r²SCAN+rVV10": {"on_each_member's_sign": {"agree": 9, "disagree": 0}, "on_each_pair's_order": {"agree": 30, "disagree": 4, "too_close_to_tell": 2}, "mean_difference": 1.92, "mean_absolute_difference_as_percent_of_the_mean_size": 20.7, "mean_absolute_difference_in_changes_between_members_as_percent_of_their_mean_size": 44.2}}}, {"quantity": "the permittivity between fields of ±1 MV/cm along the most polarisable axis", "methods_and_checks": ["DFT in VASP at 0 K, in small ordered cells, from structures that the learned potential PET-MAD proposed. Each functional has its own relaxations. Of the checks against measurements that bear on such cells, r²SCAN+rVV10 passed none and missed 1, as the members' records say. A doped cell is one arrangement in one shape of cell, either of which can decide the sign of a change."], "members": [{"member": "1 Mo for Ti", "note": "As the cell repeats, its added Sc and Mo atoms form endless sheets of sites under 4 Å apart. Its own record lists a doubt.", "r²SCAN+rVV10": 73.3, "PBEsol": 81.5, "LDA": 60.9}, {"member": "1 O vacancy", "note": "The anatase cell is at the edge of what counts as that phase, since in r²SCAN+rVV10 and the LDA its bonds or its shape have changed by more than the search itself allowed. Its own record lists a doubt.", "r²SCAN+rVV10": 25.7, "PBEsol": 23.3, "LDA": 20.8}, {"member": "1 W for Ti", "note": "As the cell repeats, its added Sc and W atoms form endless sheets of sites under 4 Å apart. The field switches it in PBEsol. Its own record lists a doubt.", "r²SCAN+rVV10": 77.9, "PBEsol": 86.0, "LDA": 64.4}, {"member": "2 Cl for O", "note": "The anatase cell ends in a different form in each functional, so their values are for different structures, in which some distances differ by about 1.8 Å or more, even at one volume. Its own record lists a doubt.", "r²SCAN+rVV10": 36.8, "PBEsol": 38.1, "LDA": 74.7}, {"member": "2 F for O", "r²SCAN+rVV10": 41.1, "PBEsol": 43.3, "LDA": 37.7}, {"member": "2 Sb for Ti", "note": "As the cell repeats, its added Sc and Sb atoms form endless rows of sites under 4 Å apart.", "r²SCAN+rVV10": 19.8, "PBEsol": 20.8, "LDA": 19.0}, {"member": "2 Ta for Ti", "note": "As the cell repeats, its added Sc and Ta atoms form endless sheets of sites under 4 Å apart.", "r²SCAN+rVV10": 49.4, "PBEsol": 53.3, "LDA": 46.5}, {"member": "2 interstitial H", "r²SCAN+rVV10": 45.7, "PBEsol": 50.3, "LDA": 39.3}, {"member": "2 interstitial Li", "note": "As the cell repeats, its added Sc and Li atoms form endless rows of sites under 4 Å apart. The field switches it in PBEsol. Its own record lists a doubt.", "r²SCAN+rVV10": 115.0, "PBEsol": 138.0, "LDA": 92.3}], "agreement": {"margin": 2.8, "all methods": {"on_each_member's_sign": {"agree": 9, "disagree": 0}, "on_each_pair's_order": {"agree": 29, "disagree": 5, "too_close_to_tell": 2}}, "PBEsol against r²SCAN+rVV10": {"on_each_member's_sign": {"agree": 9, "disagree": 0}, "on_each_pair's_order": {"agree": 35, "disagree": 0, "too_close_to_tell": 1}, "mean_difference": 5.54, "mean_absolute_difference_as_percent_of_the_mean_size": 11.3, "mean_absolute_difference_in_changes_between_members_as_percent_of_their_mean_size": 22.5}, "LDA against r²SCAN+rVV10": {"on_each_member's_sign": {"agree": 9, "disagree": 0}, "on_each_pair's_order": {"agree": 29, "disagree": 5, "too_close_to_tell": 2}, "mean_difference": -3.23, "mean_absolute_difference_as_percent_of_the_mean_size": 21.6, "mean_absolute_difference_in_changes_between_members_as_percent_of_their_mean_size": 48.9}}}, {"quantity": "the gap, in eV", "methods_and_checks": ["DFT in VASP at 0 K, in small ordered cells, from structures that the learned potential PET-MAD proposed. Each functional has its own relaxations, but for the hybrids and any G₀W₀, which are on the r²SCAN+rVV10 structures. Of the checks against measurements that bear on such cells, HSE06 passed 1 and missed none, as the members' records say. A doped cell is one arrangement in one shape of cell, either of which can decide the sign of a change."], "members": [{"member": "1 Mo for Ti", "note": "As the cell repeats, its added Sc and Mo atoms form endless sheets of sites under 4 Å apart. Its own record lists a doubt.", "r²SCAN+rVV10": 2.26, "PBEsol": 1.95, "LDA": 1.91, "HSE06": 3.29, "dielectric-dependent hybrid": 3.32}, {"member": "1 O vacancy", "note": "The anatase cell is at the edge of what counts as that phase, since in r²SCAN+rVV10 and the LDA its bonds or its shape have changed by more than the search itself allowed. Its own record lists a doubt.", "r²SCAN+rVV10": 3.31, "PBEsol": 2.89, "LDA": 2.91, "HSE06": 4.56, "dielectric-dependent hybrid": 4.6}, {"member": "1 W for Ti", "note": "As the cell repeats, its added Sc and W atoms form endless sheets of sites under 4 Å apart. Its own record lists a doubt.", "r²SCAN+rVV10": 2.53, "PBEsol": 2.16, "LDA": 2.13, "HSE06": 3.68, "dielectric-dependent hybrid": 3.69}, {"member": "2 Cl for O", "note": "The anatase cell ends in a different form in each functional, so their values are for different structures, in which some distances differ by about 1.8 Å or more, even at one volume. Its own record lists a doubt.", "r²SCAN+rVV10": 2.9, "PBEsol": 2.53, "LDA": 2.34, "HSE06": 4.06, "dielectric-dependent hybrid": 4.31}, {"member": "2 F for O", "r²SCAN+rVV10": 2.72, "PBEsol": 2.35, "LDA": 2.3, "HSE06": 3.89, "dielectric-dependent hybrid": 4.05}, {"member": "2 Sb for Ti", "note": "As the cell repeats, its added Sc and Sb atoms form endless rows of sites under 4 Å apart.", "r²SCAN+rVV10": 3.58, "PBEsol": 3.11, "LDA": 3.18, "HSE06": 4.87, "dielectric-dependent hybrid": 5.06}, {"member": "2 Ta for Ti", "note": "As the cell repeats, its added Sc and Ta atoms form endless sheets of sites under 4 Å apart.", "r²SCAN+rVV10": 2.6, "PBEsol": 2.24, "LDA": 2.11, "HSE06": 3.76, "dielectric-dependent hybrid": 3.86}, {"member": "2 interstitial H", "r²SCAN+rVV10": 2.63, "PBEsol": 2.24, "LDA": 2.23, "HSE06": 3.8, "dielectric-dependent hybrid": 3.88}, {"member": "2 interstitial Li", "note": "As the cell repeats, its added Sc and Li atoms form endless rows of sites under 4 Å apart. Its own record lists a doubt.", "r²SCAN+rVV10": 2.49, "PBEsol": 2.15, "LDA": 2.01, "HSE06": 3.63, "dielectric-dependent hybrid": 3.71}], "agreement": {"margin": 0.02, "all methods": {"on_each_member's_sign": {"agree": 9, "disagree": 0}, "on_each_pair's_order": {"agree": 33, "disagree": 0, "too_close_to_tell": 3}}, "PBEsol against r²SCAN+rVV10": {"on_each_member's_sign": {"agree": 9, "disagree": 0}, "on_each_pair's_order": {"agree": 34, "disagree": 0, "too_close_to_tell": 2}, "mean_difference": -0.378, "mean_absolute_difference_as_percent_of_the_mean_size": 13.6, "mean_absolute_difference_in_changes_between_members_as_percent_of_their_mean_size": 10.9}, "LDA against r²SCAN+rVV10": {"on_each_member's_sign": {"agree": 9, "disagree": 0}, "on_each_pair's_order": {"agree": 35, "disagree": 0, "too_close_to_tell": 1}, "mean_difference": -0.433, "mean_absolute_difference_as_percent_of_the_mean_size": 15.6, "mean_absolute_difference_in_changes_between_members_as_percent_of_their_mean_size": 15.0}, "HSE06 against r²SCAN+rVV10": {"on_each_member's_sign": {"agree": 9, "disagree": 0}, "on_each_pair's_order": {"agree": 36, "disagree": 0}, "mean_difference": 1.17, "mean_absolute_difference_as_percent_of_the_mean_size": 42.0, "mean_absolute_difference_in_changes_between_members_as_percent_of_their_mean_size": 16.5}, "dielectric-dependent hybrid against r²SCAN+rVV10": {"on_each_member's_sign": {"agree": 9, "disagree": 0}, "on_each_pair's_order": {"agree": 34, "disagree": 0, "too_close_to_tell": 2}, "mean_difference": 1.27, "mean_absolute_difference_as_percent_of_the_mean_size": 45.8, "mean_absolute_difference_in_changes_between_members_as_percent_of_their_mean_size": 31.3}}}]}